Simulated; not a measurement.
{"formula": "Zn4Te3Se", "space_group": "P-43m", "property": "spin–orbit splittings at the band edges", "method": {"name": "r²SCAN with spin–orbit coupling", "program": "dft", "known_error": "In our tests on 11 semiconductors with no atom heavier than tellurium, r²SCAN's split-off energies were typically 5% under the measured ones (in Carrier and Wei, arXiv:cond-mat/0403409), while its gaps are usually too narrow, and its spin splittings have had only one test against measurement (Sakano et al., arXiv:1205.3005)."}, "notes": ["The bands, and so the gap, were made self-consistent with spin–orbit coupling, with no atom moved.", "The remaining notes are on the crystal's structure and ground state.", "The gap in r²SCAN+rVV10 is typically 20 to 30% too narrow, by our tests.", "With spin–orbit coupling a gap in r²SCAN+rVV10 is usually too narrow, so it needn't be nearer the real one than the gap without."], "values": {"r²SCAN_gap_without_the_coupling_eV": 1.62, "r²SCAN_gap_with_the_coupling_eV": 1.38, "valence_top_at": "Γ", "conduction_bottom_at": "Γ", "valence_split_off_energy_eV": 0.77, "valence_spin_splitting_meV": 0, "conduction_spin_splitting_meV": 0, "conduction_spin_splitting_coefficient_α_eV_Å": "under 0.05"}, "structure": {"cell": {"a": 5.974}, "sites": [["Zn", "4e", 0.2406, 0.2406, 0.2406], ["Te", "3c", 0, 0.5, 0.5], ["Se", "1a", 0, 0, 0]], "relaxed_in": "r²SCAN+rVV10", "starting_structure": "an ordered model of a disordered alloy, made by putting other elements into a structure from the Materials Project or the Crystallography Open Database and relaxing it with the learned potential PET-OMat"}, "ground_state": {"method": "r²SCAN+rVV10", "program": "dft", "energy_above_hull_meV_per_atom": 18, "magnetic_order": "none"}, "notes_on_the_results": {"notes": ["Without the coupling, the valence edge at Γ is a threefold level. With it, the edge there is fourfold, counting spins, and a twofold level lies 768 meV lower, which is the split-off energy.", "Without the coupling, the conduction edge isn't a threefold level that lies clear of the other bands, so it gets no split-off energy.", "Spins at the valence edge: the band's two branches lie within 1 meV of each other. At Γ the level is fourfold, or nearly, so no one linear coefficient describes it.", "Spins at the conduction edge: the band's two branches lie within 1 meV of each other. Near Γ they have no splitting that is linear in k, or one with a coefficient under 0.05 eV Å."]}, "run_times": {"this_property": ["r²SCAN single point, 2 runs (8 atoms): 5 s (54 k-points) and 8 s (256 k-points) on 4 vCPUs (AMD EPYC 9R45).", "r²SCAN single point with band energies, 2 runs (8 atoms, 54 k-points): 13 s (bands at 10 k-points) and 14 s (bands at 19 k-points) on 4 vCPUs (Intel Xeon Platinum 8488C).", "r²SCAN+SOC single point with band energies (8 atoms, 54 k-points, with a search for the band edges over many further k-points): 20 s on 16 vCPUs (AMD EPYC).", "Together these used 8.0 vCPU-minutes."]}}